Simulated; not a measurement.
{"fragment": "Zr(CH3CH(CH2)CH3)Cp2Cl", "formula": "ZrC14H19Cl", "abbreviations": {"CH3CH(CH2)CH3": "isobutyl, C4H9", "Cp": "cyclopentadienyl, C5H5"}, "face": "D0₂₃-ZrAl₃(110)", "about": "Part of a network of reactions for the thermal atomic layer deposition of ZrAl3 on itself. The slab was cut from the crystal at rev-vdW-DF2's lattice (a = 4.007, c = 17.296 Å), and is 8.6 Å thick, with its lowest 57% of atoms held and Al outermost. In rev-vdW-DF2 it had the lowest surface energy of 26 endings of 5 low-index faces that aren't polar, each in its smallest cell, at chemical potentials midway between those of the film's equilibria with its two neighbouring solids. In rev-vdW-DF2's tests of this slab with Cl, CO and an adatom, a finer k-mesh than the energies' moved an energy of adsorption by up to 0.03 eV (1.9%), a wider cell (where the site was the same) by 0.01 eV (0.7%), and more held layers by 0.05 eV (3.6%), where the percentages are of those energies' mean size. The film is taken to be this form of the crystal, though it may grow in another, or be amorphous.", "method": "Plane-wave PAW DFT. rev-vdW-DF2 made the structures and vibrations, from starts that learned potentials proposed, and r²SCAN+rVV10, optB88-vdW and RPBE are single points on those structures. optB88-vdW is close kin to rev-vdW-DF2, so their agreement shows little, and RPBE has no dispersion, so it binds large fragments too weakly. A star marks what is adsorbed. Each fragment is alone in its cell on a clean face, where a film that grows is crowded and rough. Energies are electronic, with no zero-point energy unless they say so. The slab is Al110Zr30, with its lowest 80 atoms held, in a cell of 2.45 nm² by 30 Å, with a dipole correction. Its k-mesh is 2×2 shifted for structures and 2×2 shifted for energies, which are extrapolated from a Gaussian smearing of 0.2 eV. Each energy had a search for lower electronic states. rev-vdW-DF2's also tested for a magnet, and the other methods have spin only where it found one. Free molecules and solids were relaxed in rev-vdW-DF2 too, in cells and meshes of their own, and each method has one cutoff for them and the slab. Atoms count as bonded within 1.22 times the sum of their covalent radii plus 0.1 Å, and hollows of different stacking aren't told apart. Wavenumbers are with the slab held still, so by the reduced mass the stretch of a bond to one of its atoms is too low, by up to about half where that atom is much the lighter.", "search": "The learned potential PET-MAD relaxed 112 starts, which were made by docking it at random sites. It then tried 96 changes to the lowest. Another learned potential relaxed 144 more starts. DFT relaxed 4 of the proposed structures.", "known_errors": ["Against 9 binding energies of H, O and small molecules on Ru, Rh and Ir, derived from measurements, the mean absolute error was 0.33 eV (29% of the mean size) in rev-vdW-DF2, 0.49 (43%) in r²SCAN+rVV10, 0.33 (29%) in optB88-vdW and 0.29 (25%) in RPBE. In rev-vdW-DF2, all of them were too strong. RPBE's error is mostly that of NH₃ and two alkanes, which it binds too weakly or not at all. In rev-vdW-DF2, 7 differences between them of over 0.2 eV (0.61 on average) were 25% off, and 100% had the right sign. So rev-vdW-DF2 missed our pass mark (0.2 eV and 25%, with differences under 50% off and 85% right in sign). Trends between faces are barely tested. No measured case had a halogen, a precursor or a large ligand, or was on Mo or a compound.", "In all 26 whole reactions that were checked against tabulated enthalpies (of metal halides, carbonyls and RuO₄), all four methods put the way from the gaseous precursor to the film too far uphill, by a mean 1.6 to 1.9 eV a molecule (47% to 57% of the mean size). Their spread doesn't show this error, and how it's shared among the steps is unknown.", "A random 75 early fragments were searched again, about three times as hard and from another seed. In rev-vdW-DF2 that found a state over 0.1 eV lower (3% of a mean formation energy) in 6 of them, by at most 0.8 eV. The larger ones among them had had about 50 to 65 starts on PET-MAD, where later ones have 112."], "first_starts_that_became_something_else_on_PET-MAD": {"Zr(CH3CH(CH2)CH3)Cp2* + Cl*": 9, "Zr(cyclo[CCHCHCHCH])(CH3CH(CH2)CH3)CpCl* + H*": 1, "ZrCp2Cl* + CH3CH(CH2)CH3*": 1}, "formation_energy_eV": {"reaction": "Zr(solid) + 14 CH4(g) + HCl(g) → Zr(CH3CH(CH2)CH3)Cp2Cl* + 19 H2(g)", "rev-vdW-DF2": 9.62, "r²SCAN+rVV10": 11.01, "optB88-vdW": 9.24, "RPBE": 13.18, "range": "3.94 eV, 37% of their mean size (1.77 eV without RPBE)", "signs": "agree"}, "in_rev-vdW-DF2": {"bonded": "Cl to 1 Al", "bonds_to_the_slab_Å": {"Cl35–Al(s)": [2.52]}, "own_bonds_Å": {"Zr1–C2": 2.26, "C2–C5": 1.53, "C5–C7": 1.53, "C5–C11": 1.53, "Zr1–C15": 2.49, "Zr1–C17": 2.51, "C15–C17": 1.43, "Zr1–C19": 2.54, "C17–C19": 1.42, "Zr1–C21": 2.55, "C19–C21": 1.42, "Zr1–C23": 2.53, "C15–C23": 1.42, "C21–C23": 1.42, "Zr1–C25": 2.54, "Zr1–C27": 2.52, "C25–C27": 1.42, "Zr1–C29": 2.52, "C27–C29": 1.42, "Zr1–C31": 2.51, "C29–C31": 1.42, "Zr1–C33": 2.52, "C25–C33": 1.41, "C31–C33": 1.42, "Zr1–Cl35": 2.52}, "bader_charge_e": -0.17, "bader_charges_e": {"Zr1": 1.99, "C2": -0.41, "C5": 0.1, "C7": 0.02, "C11": 0.01, "C15": -0.16, "C17": -0.15, "C19": -0.13, "C21": -0.14, "C23": -0.12, "C25": -0.12, "C27": -0.16, "C29": -0.14, "C31": -0.15, "C33": -0.16, "Cl35": -0.77}, "work_function_eV": {"clean": 4.21, "with_it": 3.42}, "largest_move_of_a_slab_atom_Å": 0.07, "wavenumbers_cm-1": "22 28 36 42 43 55 57 62 82 92 98 126 142 159 173 207 224 247 251 258 266 274 291 309 329 339 392 409 485 596 600 602 605 629 789 792 794 798 800 809 813 831 832 833 835 883 886 890 897 897 925 934 983 1006 1007 1008 1012 1016 1048 1055 1057 1060 1125 1126 1127 1145 1178 1246 1251 1281 1304 1339 1356 1357 1361 1366 1367 1375 1422 1427 1429 1430 1431 1433 1439 1449 2818 2861 2876 2904 2910 2972 2980 2986 3013 3097 3126 3131 3132 3133 3143 3145 3151 3154 3161", "poses_and_their_eV_above_it_on_the_structures_mesh": [["Cl to 1 Al", 0.0], ["Cl to 1 Al", 0.03], ["C to 1 Al; Cl to 1 Al", 0.17]], "structure_Å": "Zr1 0.00 0.00 4.30; C2 2.04 -0.44 3.43; H3 1.85 -1.53 3.32; H4 1.93 -0.01 2.41; C5 3.49 -0.24 3.90; H6 3.55 -0.46 4.98; C7 3.97 1.20 3.70; H8 3.90 1.49 2.64; H9 5.02 1.31 4.00; H10 3.38 1.92 4.29; C11 4.44 -1.21 3.19; H12 4.41 -1.05 2.09; H13 4.16 -2.26 3.37; H14 5.48 -1.07 3.52; C15 0.39 -0.42 6.73; H16 0.84 0.38 7.32; C17 -1.01 -0.61 6.51; H18 -1.81 0.01 6.90; C19 -1.17 -1.76 5.71; H20 -2.12 -2.16 5.34; C21 0.12 -2.28 5.42; H22 0.33 -3.15 4.79; C23 1.08 -1.46 6.06; H24 2.15 -1.61 6.04; C25 0.67 2.28 3.39; H26 1.56 2.36 2.77; C27 0.62 2.39 4.81; H28 1.47 2.59 5.46; C29 -0.73 2.23 5.21; H30 -1.10 2.29 6.23; C31 -1.51 1.99 4.05; H32 -2.58 1.81 4.02; C33 -0.64 2.02 2.93; H34 -0.93 1.86 1.89; Cl35 -1.32 -1.20 2.52; Al(s) -0.95 -0.83 0.06"}, "run_times": ["a search for a fragment's poses with the learned potential PET-MAD (175 atoms): 2,625 s on 16 vCPUs (Intel Xeon).", "relaxations with a learned potential, and not DFT (175 atoms): 18 s on one shared H100.", "rev-vdW-DF2 relaxation of a slab, 5 runs (140 to 175 atoms): 65 to 1,879 s each on 16 vCPUs (AMD EPYC, Intel Xeon).", "rev-vdW-DF2 single point on a slab, with a search for lower electronic states, 3 runs (140 to 175 atoms): 97 to 773 s each on 16 vCPUs (AMD EPYC, Intel Xeon).", "r²SCAN+rVV10 single point on a slab, with a search for lower electronic states, 2 runs (140 to 175 atoms): 175 to 181 s each on 16 vCPUs (AMD EPYC).", "optB88-vdW single point on a slab, with a search for lower electronic states, 2 runs (140 to 175 atoms): 56 to 65 s each on 16 vCPUs (AMD EPYC).", "RPBE single point on a slab, with a search for lower electronic states, 2 runs (140 to 175 atoms): 41 to 69 s each on 16 vCPUs (AMD EPYC).", "rev-vdW-DF2 force constants of an adsorbate by finite differences in the DFT code, 6 runs (175 atoms): 1,280 to 1,923 s each on 16 vCPUs (AMD EPYC, Intel Xeon)."]}